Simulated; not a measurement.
{"material": "amorphous SiO₂/largely crystalline HfO₂ with an oxide layer of 50% Dy and 50% Nb", "family": "dipole layers between amorphous silica and largely crystalline hafnia", "design": {"dopant": "Dy", "codopant": "Nb", "share": 50}, "added_cations_1e14_per_cm2": {"Dy": 3.63, "Nb": 3.63}, "method": "Learned potentials made this structure. NEP89 quenched the two films, and PET-MAD relaxed them, and then, with every mass set to 25 u, melted the middle of the stack at 5000 K, held it at 3200 K for 4.5 ps, cooled it to 1400 K in 9 ps and then to 100 K, and relaxed it. r²SCAN in our DFT code at 500 eV (PAW, Γ point, dipole correction) then relaxed it for up to 12 steps, towards 0.12 eV/Å. Atoms tagged 0 stayed where the potentials put them, and those tagged 2 moved as one body. The undoped stacks' and crystalline oxides' values were calculated beforehand in our DFT code, with the same PAW files. A threshold shift is the vacuum step of a blank, which is the same stack with a layer of HfO₂, less this stack's. The learned potential is poor for open 4f shells, so it melted Y in place of Dy, and only the DFT relaxation tells the two apart. There Dy is trivalent, with its 4f electrons held in the core, so their levels are left out of the gap.", "check_against_measurements": "This method missed its check: for six elements, differences between mean shifts were 0.32 V off, where 0.25 was allowed and predicting no change gives 0.44. That supports a large change's direction, and not its size. The other quantities are unchecked. Measured with Dy alone, in other stacks: about −0.25 V from a 1 nm cap, of which an unknown share reached the interface (Van Elshocht et al., Journal of Vacuum Science and Technology B 27, 209, 2009). No measured shift was compared for Nb.", "limits": "There is no silicon channel, gate metal or fixed charge, and the layer was put at the interface by hand. The potentials have no explicit long-range electrostatics. PET-MAD's energies favour large dipoles more than r²SCAN's do, so it probably exaggerates differences between layers. The slab's free faces can set its gap. The melt's height is fixed by an assumed volume for each oxide, which the added thickness mostly repeats.", "note": "This is one small glass. Its step scatters from glass to glass by 0.6 to 1.2 V, depending on the layer, so only the mean of many is a prediction. A state's shares are as our DFT code divides it among the atoms, and another division would give other shares.", "caution": "Some of these results are doubtful; see the notes after them.", "zero_of_the_shifts": "The blank only adds HfO₂ to HfO₂, which should shift nothing, yet its vacuum step lies 0.26 ± 0.05 V from that of the stack with no layer, for an unknown cause. So the zero of these shifts is unsure by about that much, and those from the blank were mostly more negative than the measured ones.", "threshold_shift_of_all_cells_V": {"mean": -0.308, "standard_error": 0.074, "cells": 126, "mean_from_the_stack_with_no_layer": -0.041}, "r2SCAN": {"vacuum_step_hafnia_less_silica_eV": -1.52, "slab_gap_eV": 3.612, "highest_filled_state_shares": {"Si": 0.0, "O": 0.95, "Hf": 0.05, "Nb": 0.0, "Dy": 0.0}, "lowest_empty_state_shares": {"Si": 0.0, "O": 0.33, "Hf": 0.08, "Nb": 0.58, "Dy": 0.01}, "threshold_shift_V": 0.147, "largest_force_left_eV_per_angstrom": 0.113, "dopants": {"Dy": {"effective_coordination_number": 5.43, "oxygen_bond_angstrom": 2.271, "share_of_its_oxygens_on_Si": 0.35, "share_of_its_oxygens_on_Hf": 0.61}, "Nb": {"effective_coordination_number": 4.63, "oxygen_bond_angstrom": 1.907, "share_of_its_oxygens_on_Si": 0.2, "share_of_its_oxygens_on_Hf": 0.65}}, "Si_O_Si_bridges": 42, "oxygens_on_one_Si": 12, "O_O_bonds": 0}, "structure_from_the_learned_potentials": {"cell_angstrom": [10.5, 10.5, 29.0], "elements": "Si Si Si O Si O Si O O O O Si Si Si Si O O Si O Si Si O O Si O Si O O Si O O Si O Si O Si Si O Si Si Si O O O O O O O O Si O O O O Si O O O O O O O O O O O O O O O O O O Hf Hf O O O O O O O O O Hf O O O O O O O O Hf O O O Hf O Hf O O Hf O Hf Hf Hf O O O Hf O O Hf Hf O O Hf O O Hf Hf O O O Hf Hf O O Hf Hf O Hf O O O O Hf Hf O O Hf O O O O O O O Nb Dy O O O Nb Nb O O O O Nb Dy O O Dy Dy O O", "tags": "101111000111011101011101101001101000010001110000010101001001000001010111211112112111222122212111221211221122222222112222112121111211212112121221111111111111111111111111", "positions_angstrom": [[2.11, 5.24, 10.922], [4.583, 10.281, 6.073], [5.7, 6.136, 11.072], [1.015, 8.961, 9.282], [0.868, 2.721, 15.554], [8.492, 4.045, 10.019], [7.96, 3.932, 8.459], [3.571, 0.845, 5.315], [2.392, 4.998, 7.577], [0.485, 2.485, 13.973], [5.855, 6.856, 9.62], [6.035, 9.429, 14.682], [2.43, 1.911, 5.832], [1.896, 9.807, 10.371], [4.398, 3.276, 10.388], [2.883, 0.469, 9.696], [4.439, 0.126, 7.676], [9.446, 2.545, 13.445], [9.932, 1.533, 7.332], [9.836, 3.834, 10.905], [9.977, 1.039, 10.973], [4.598, 6.971, 11.922], [4.771, 2.489, 8.854], [3.146, 7.537, 12.392], [5.312, 4.563, 10.681], [3.667, 1.329, 8.478], [2.879, 6.189, 9.818], [2.744, 3.464, 5.404], [8.448, 7.494, 6.63], [4.514, 6.103, 15.322], [0.721, 0.065, 11.22], [3.612, 7.319, 6.36], [9.287, 3.907, 12.475], [7.721, 10.218, 5.892], [0.664, 5.128, 5.712], [2.115, 6.365, 8.409], [6.062, 6.389, 8.099], [1.941, 8.829, 16.656], [2.249, 4.91, 5.952], [8.604, 1.15, 8.185], [9.87, 1.815, 5.728], [2.843, 3.797, 10.679], [9.528, 7.702, 10.58], [0.461, 4.997, 10.936], [9.361, 3.34, 5.39], [0.924, 1.578, 5.263], [7.606, 2.42, 8.0], [9.434, 7.773, 7.908], [8.337, 8.736, 5.59], [10.341, 7.794, 9.222], [4.711, 6.505, 7.239], [4.6, 2.118, 11.511], [7.852, 10.403, 7.504], [0.265, 1.487, 16.463], [9.651, 4.77, 6.134], [9.295, 4.494, 7.707], [0.604, 6.402, 8.885], [6.132, 10.405, 5.546], [3.072, 6.178, 5.304], [4.909, 2.49, 14.557], [4.128, 8.732, 5.774], [7.008, 7.414, 7.324], [8.808, 6.131, 5.8], [6.715, 4.896, 8.088], [2.352, 7.602, 7.37], [4.892, 9.395, 15.884], [8.712, 0.802, 5.148], [2.203, 6.165, 12.248], [2.51, 1.845, 7.459], [8.972, 0.72, 9.723], [7.054, 6.112, 11.905], [0.107, 2.486, 10.557], [8.766, 1.711, 23.778], [3.333, 6.918, 19.694], [8.258, 10.153, 19.772], [0.783, 6.82, 15.28], [1.75, 0.273, 18.213], [8.736, 3.462, 21.824], [8.915, 5.57, 17.625], [7.323, 8.341, 19.384], [1.082, 8.697, 23.852], [4.688, 8.799, 20.071], [7.363, 1.695, 19.945], [9.959, 5.098, 20.141], [4.891, 5.2, 22.308], [8.77, 8.704, 23.788], [8.734, 10.451, 21.832], [2.362, 5.433, 16.759], [6.011, 3.453, 22.012], [3.521, 1.704, 23.79], [8.739, 6.962, 21.822], [2.081, 1.753, 20.111], [0.766, 6.956, 22.022], [3.287, 3.584, 19.697], [9.739, 3.249, 18.21], [2.098, 5.358, 19.471], [3.522, 8.695, 23.778], [7.48, 6.953, 23.404], [8.369, 6.008, 14.995], [10.146, 5.208, 22.309], [2.463, 2.589, 15.748], [4.492, 5.225, 20.197], [7.475, 3.457, 23.404], [3.487, 6.933, 21.83], [8.714, 6.658, 19.496], [3.178, 10.484, 19.769], [10.146, 8.703, 22.321], [3.481, 10.456, 21.833], [3.482, 3.444, 21.824], [3.52, 5.191, 23.784], [10.147, 1.705, 22.316], [1.08, 1.706, 23.846], [1.077, 5.206, 23.842], [7.478, 10.455, 23.412], [5.605, 8.782, 18.136], [4.043, 7.434, 17.867], [0.759, 3.455, 22.026], [2.231, 10.451, 23.421], [6.331, 8.701, 23.836], [0.76, 10.453, 22.038], [5.89, 1.684, 18.546], [0.627, 5.052, 17.934], [6.325, 5.204, 23.833], [5.532, 10.289, 13.378], [8.767, 5.212, 23.775], [2.782, 7.191, 15.85], [0.54, 8.97, 18.274], [4.4, 0.146, 18.104], [4.64, 1.693, 20.201], [2.23, 6.947, 23.415], [8.397, 4.058, 16.376], [9.977, 1.859, 20.265], [4.89, 1.705, 22.314], [9.78, 8.73, 20.102], [6.328, 1.71, 23.837], [6.96, 10.449, 18.057], [6.38, 7.902, 14.191], [4.898, 8.699, 22.311], [8.452, 3.504, 19.794], [6.006, 10.454, 22.027], [6.645, 7.407, 16.968], [2.23, 3.451, 23.413], [6.012, 6.95, 22.013], [4.54, 3.194, 18.083], [2.108, 8.683, 19.667], [7.378, 10.111, 15.17], [8.534, 2.586, 14.784], [3.032, 7.922, 13.946], [2.686, 8.785, 11.385], [4.443, 1.315, 13.267], [4.124, 4.014, 16.093], [7.402, 2.572, 17.398], [7.411, 5.166, 19.776], [9.682, 0.175, 18.432], [9.634, 7.524, 15.315], [0.608, 1.8, 18.741], [6.468, 4.581, 15.953], [9.483, 8.153, 13.643], [0.204, 7.023, 18.347], [2.943, 0.595, 13.941], [6.376, 6.461, 15.454], [2.945, 0.205, 16.171], [0.089, 4.1, 16.011], [9.616, 8.923, 16.583], [9.037, 6.544, 12.23], [8.597, 0.649, 16.445], [9.188, 1.311, 12.388], [1.737, 3.267, 18.256]]}, "structure_after_r2SCAN": {"cell_angstrom": [10.5, 10.5, 29.0], "elements": "Si Si Si O Si O Si O O O O Si Si Si Si O O Si O Si Si O O Si O Si O O Si O O Si O Si O Si Si O Si Si Si O O O O O O O O Si O O O O Si O O O O O O O O O O O O O O O O O O Hf Hf O O O O O O O O O Hf O O O O O O O O Hf O O O Hf O Hf O O Hf O Hf Hf Hf O O O Hf O O Hf Hf O O Hf O O Hf Hf O O O Hf Hf O O Hf Hf O Hf O O O O Hf Hf O O Hf O O O O O O O Nb Dy O O O Nb Nb O O O O Nb Dy O O Dy Dy O O", "tags": "101111000111011101011101101001101000010001110000010101001001000001010111211112112111222122212111221211221122222222112222112121111211212112121221111111111111111111111111", "positions_angstrom": [[2.207, 5.208, 10.909], [4.583, 10.281, 6.073], [5.798, 6.132, 11.032], [1.001, 9.036, 9.209], [1.394, 2.858, 15.103], [8.514, 4.072, 10.001], [7.96, 3.932, 8.459], [3.571, 0.845, 5.315], [2.392, 4.998, 7.577], [0.819, 2.486, 13.609], [5.978, 6.9, 9.613], [6.725, 9.454, 14.296], [2.43, 1.911, 5.832], [1.909, 9.823, 10.314], [4.487, 3.294, 10.35], [2.916, 0.49, 9.704], [4.439, 0.126, 7.676], [9.727, 2.591, 13.277], [9.932, 1.533, 7.332], [9.906, 3.893, 10.816], [10.033, 1.063, 10.896], [4.712, 7.025, 11.819], [4.771, 2.489, 8.854], [3.249, 7.549, 12.247], [5.356, 4.615, 10.561], [3.667, 1.329, 8.478], [2.935, 6.154, 9.78], [2.744, 3.464, 5.404], [8.448, 7.494, 6.63], [5.109, 6.226, 14.851], [0.765, 0.09, 11.186], [3.612, 7.319, 6.36], [9.417, 3.947, 12.397], [7.721, 10.218, 5.892], [0.664, 5.128, 5.712], [2.115, 6.365, 8.409], [6.062, 6.389, 8.099], [2.617, 9.05, 16.4], [2.249, 4.91, 5.952], [8.604, 1.15, 8.185], [9.87, 1.815, 5.728], [2.942, 3.757, 10.718], [9.56, 7.783, 10.588], [0.584, 4.988, 10.857], [9.361, 3.34, 5.39], [0.924, 1.578, 5.263], [7.606, 2.42, 8.0], [9.434, 7.773, 7.908], [8.337, 8.736, 5.59], [10.349, 7.848, 9.212], [4.711, 6.505, 7.239], [4.905, 2.224, 11.498], [7.852, 10.403, 7.504], [0.878, 1.696, 16.154], [9.651, 4.77, 6.134], [9.295, 4.494, 7.707], [0.62, 6.455, 8.908], [6.132, 10.405, 5.546], [3.072, 6.178, 5.304], [5.437, 2.008, 14.684], [4.128, 8.732, 5.774], [7.008, 7.414, 7.324], [8.808, 6.131, 5.8], [6.715, 4.896, 8.088], [2.352, 7.602, 7.37], [5.55, 9.336, 15.474], [8.712, 0.802, 5.148], [2.352, 6.144, 12.225], [2.51, 1.845, 7.459], [8.983, 0.703, 9.707], [7.088, 5.974, 11.944], [0.127, 2.512, 10.443], [9.397, 1.955, 23.396], [3.963, 7.137, 19.348], [8.886, 10.389, 19.416], [1.396, 6.845, 15.585], [2.407, 0.53, 17.867], [9.367, 3.706, 21.442], [9.709, 6.025, 17.01], [7.99, 8.564, 18.988], [1.712, 8.941, 23.47], [5.357, 9.029, 19.685], [7.978, 1.852, 19.644], [10.543, 5.33, 19.821], [5.522, 5.443, 21.926], [9.401, 8.947, 23.406], [9.364, 10.694, 21.45], [3.202, 5.528, 16.422], [6.641, 3.697, 21.63], [4.151, 1.948, 23.408], [9.37, 7.205, 21.44], [2.732, 2.03, 19.701], [1.397, 7.2, 21.64], [3.91, 3.834, 19.285], [10.39, 3.653, 17.801], [2.741, 5.591, 19.055], [4.153, 8.938, 23.396], [8.111, 7.196, 23.022], [8.874, 5.979, 14.624], [10.777, 5.451, 21.927], [2.995, 2.774, 15.165], [5.133, 5.457, 19.811], [8.106, 3.701, 23.022], [4.118, 7.177, 21.448], [9.449, 6.907, 19.15], [3.851, 10.728, 19.387], [10.777, 8.946, 21.939], [4.112, 10.7, 21.451], [4.112, 3.688, 21.442], [4.151, 5.434, 23.402], [10.778, 1.949, 21.934], [1.71, 1.949, 23.464], [1.708, 5.449, 23.46], [8.109, 10.698, 23.03], [6.295, 8.946, 17.753], [4.709, 7.612, 17.52], [1.389, 3.699, 21.644], [2.862, 10.695, 23.04], [6.962, 8.944, 23.454], [1.39, 10.696, 21.656], [6.528, 1.886, 18.2], [1.361, 5.369, 17.378], [6.956, 5.448, 23.451], [6.122, 10.196, 12.958], [9.398, 5.455, 23.393], [3.475, 7.386, 15.635], [1.214, 9.216, 17.978], [5.068, 0.315, 17.698], [5.279, 1.898, 19.823], [2.861, 7.191, 23.033], [9.023, 4.255, 16.095], [10.631, 2.18, 19.86], [5.52, 1.948, 21.932], [10.419, 8.992, 19.768], [6.958, 1.954, 23.455], [7.612, 10.669, 17.665], [7.247, 7.962, 13.787], [5.529, 8.942, 21.929], [9.068, 3.708, 19.386], [6.636, 10.698, 21.646], [7.312, 7.528, 16.57], [2.861, 3.695, 23.031], [6.643, 7.193, 21.631], [5.129, 3.345, 17.692], [2.782, 8.939, 19.346], [7.988, 10.25, 14.812], [8.991, 2.654, 14.716], [3.266, 8.021, 13.772], [2.704, 8.744, 11.25], [4.988, 1.189, 13.096], [4.726, 4.085, 15.682], [8.066, 2.905, 17.306], [8.113, 5.4, 19.107], [10.339, 0.436, 18.122], [10.183, 7.468, 15.41], [1.256, 2.084, 18.338], [7.01, 4.685, 15.685], [10.193, 8.049, 13.719], [0.907, 7.258, 18.19], [3.461, 0.447, 13.626], [6.937, 6.522, 15.1], [3.621, 0.434, 15.856], [0.676, 4.266, 15.527], [10.179, 9.072, 16.412], [8.995, 6.784, 12.34], [9.234, 0.74, 16.124], [9.279, 1.343, 12.327], [2.378, 3.521, 17.8]]}, "notes_on_the_results": {"known_limit": "Where our DFT code holds a lanthanide's 4f shell in the core, it uses pslibrary's PAW files with an added f projector. That projector was set by agreement with VASP, so a repeat in VASP isn't wholly independent. "}, "run_times": ["melt and quench of 2 cells with the learned potential PET-MAD, 64 runs (168 atoms): 1,987 to 5,715 s each on 4 vCPUs (AMD EPYC, Intel Xeon).", "r²SCAN relaxation in our DFT code, 127 runs (168 atoms): 121 to 622 s each on 16 vCPUs (AMD EPYC, Intel Xeon).", "HSE06 single point in our DFT code, 4 runs (168 atoms): 424 to 1,151 s each on 16 vCPUs (AMD EPYC, Intel Xeon)."]}